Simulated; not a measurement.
{"formula": "HoPt2Si2", "space_group": "P4/nmm", "property": "phonon-limited electrical resistivity", "method": {"name": "An attempt at harmonic phonons and their coupling to the electrons by linear response in r²SCAN, without spin–orbit coupling, and then at the Boltzmann equation, whose result our own script scales to the converged plasma energy", "program": "our DFT code", "known_error": "In our tests, several metals that have been made had an imaginary phonon in PBEsol, and of the 48 that didn't, three had one in r²SCAN."}, "notes": ["Our DFT code relaxed the crystal again in r²SCAN, where its volume is the same. Linear response gave its harmonic phonons and their coupling to the electrons, on a mesh that stands for a supercell 12 Å wide. The electrons' smearing of 0.4 eV, with which the phonons were calculated, can hide a weak charge-density wave. For the sums over the Fermi surface, the phonons and their coupling were interpolated onto a much denser mesh.", "The 4f moments of Ho, which would scatter the carriers too, are left out. Spin–orbit coupling is left out, which may matter with Pt.", "The remaining notes are on the crystal's structure and ground state.", "Ho is calculated as trivalent, with its 4f electrons held in the core, so their moment and levels are left out. Its PAW file is pslibrary's, regenerated with an added f projector that was set by agreement with VASP.", "The ground state's values with spin–orbit coupling are our DFT code's without it, plus the changes that VASP finds in r²SCAN, since our DFT code can't add it with our PAW files that hold 4f electrons in the core."], "caution": "Some of these results are doubtful; see the notes after them.", "values": {"resistivity_300K_microohm_cm": null}, "structure": {"origin_choice": 2, "cell": {"a": 4.15, "c": 9.864}, "sites": [["Ho", "2c", 0.25, 0.25, 0.2524], ["Pt", "2a", 0.75, 0.25, 0], ["Pt", "2c", 0.25, 0.25, 0.6252], ["Si", "2b", 0.75, 0.25, 0.5], ["Si", "2c", 0.25, 0.25, 0.8655]], "relaxed_in": "r²SCAN", "starting_structure": "a calculated one from the Materials Project"}, "ground_state": {"method": "r²SCAN", "program": "our DFT code", "energy_above_hull_meV_per_atom": 0, "magnetic_order_without_4f_moments": "none"}, "notes_on_the_results": {"notes": ["No value is given. In r²SCAN it has an imaginary harmonic phonon, of 2.6i meV at q = (0.25, 0, 0.5) in the reciprocal axes of the cell that is given. The crystal may distort, or be held by its atoms' own motion, or the functional may be wrong. A mode this small can also come from too few k-points. In that phonon, Pt has 64% of the atoms' mean square displacement and Si 33%. That displacement is 100% in the plane of a and b. Of the mean square motion between Pt and its nearest neighbours (Si), 7% is along the bonds and the rest across them. There were 2 runs, in which the phonons' mesh, the k-points and the Fermi surface's mesh stood for supercells of the following widths. At 12, 35 and 94 Å, some phonons came out imaginary between the calculated wavevectors, and λ was 0.72. At 15, 31 and 92 Å, a calculated phonon was imaginary, at 2.6i meV. The last run that gave numbers is the one at 12, 35 and 94 Å.", "The run's numbers follow all the same. They may be far off.", "By the Boltzmann equation, phonons give a perfect crystal 30.8 μΩ cm at 300 K, as the inverse of its mean conductivity. It is 27.3 in the plane of a and b, and 41.5 along c.", "Carriers, in r²SCAN: a plasma energy of 5.14 eV, 0.43 states per eV per atom at the Fermi level, and a root mean square speed of 0.63 × 10⁶ m/s. The plasma energy is a root mean square over directions. It is 5.55 in the plane of a and b, and 4.18 along c.", "Scattering: λ = 0.72, and λ_tr = 0.76 with each collision counted by how much it turns the current. Half of λ_tr comes from phonons under 9.8 meV. The lifetime, by Drude's formula, is 6.02 fs.", "In μΩ cm, the resistivity is 1207 λ_tr over the square of the plasma energy in eV, times 0.96 for how fully 300 K excites the phonons, and times 0.92 for the rest: the current favours the states that scatter least, and the bands change within kT of the Fermi level. With only the temperature and the phonons' excitation changed, as in Ziman's formula, it rises by 0.357% per K at 300 K, and falls to 5.95 μΩ cm at 77 K, where that formula errs high. Half of the resistivity at 77 K comes from phonons under 8.5 meV.", "The mean free path, weighted by the current, is 4.52 nm. A square wire 8 nm wide along a, the best of three directions at right angles, would have 39.5 μΩ cm, if its walls scatter every electron diffusely. Wires in other directions may differ: in our two tests on cubic metals, they gave up to 7% more in NiAl, and about twice as much in ReO₃.", "By Drude's formula, the resistivity is scaled from the plasma energy on the Fermi surface's mesh to the converged one. The mean free path isn't scaled, and its change with the mesh isn't given. With an eighth of the points on the mesh for the Fermi surface, the resistivity comes out within 1%, and the wire's differs by under 1%. The full mesh's density of states is within 3% of the converged one. These numbers are from the run at 12, 35 and 94 Å. At q = (0, 0, 0.5), q = (0.5, 0, 0.5) and q = (0.5, 0.5, 0.5) in the reciprocal axes of the cell that is given, where a distortion would double the primitive cell, the phonons are merely interpolated, so an instability there could be missed. The usual correction of the interpolated phonons, from a finer mesh of k-points, couldn't be had, so they are interpolated plainly, which can put λ a fifth or more off."]}, "run_times": {"this_property": ["Our DFT code, r²SCAN single point, 2 runs (10 atoms): 10 s (64 k-points) and 27 s (576 k-points) on 4 vCPUs (Intel Xeon).", "Our DFT code, r²SCAN relaxation (10 atoms, 256 k-points, 3 steps): 9 s on 16 vCPUs (Intel Xeon).", "Our DFT code, r²SCAN DFPT electron–phonon coupling with its ground state, Boltzmann resistivity and Eliashberg equations (10 atoms, 216 k-points, 8-point q-mesh, 4,096-point fine k- and q-mesh): 26 min on 60 vCPUs (Intel Xeon).", "Our DFT code, r²SCAN DFPT electron–phonon coupling with its ground state, Boltzmann resistivity and Eliashberg equations, stopped early after an imaginary phonon (10 atoms, 128 k-points, 16-point q-mesh): 2.1 min on 60 vCPUs (Intel Xeon).", "Together these used 28 vCPU-hours."]}}